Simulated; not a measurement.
{"formula": "PaOBr", "space_group": "P2/m", "property": "effective masses", "method": {"name": "r²SCAN+rVV10 without spin–orbit coupling or phonons, as the bare bands' conductivity masses, averaged over each edge's carriers at 300 K", "program": "The DFT code and BoltzTraP2 26.3.1"}, "notes": ["The layers lie in the ab plane.", "A carrier's mass is the harmonic mean over directions.", "The distance to the next band is the least at one k-point, among the states within 0.1 eV of the edge.", "The moments are held in their order, which a real crystal may have lost at 300 K. Another order, even of nearly the same energy, can halve or double a heavy mass.", "Values are capped at 50 mₑ. A heavier mass is only rough, and the interpolation's noise can make it far too light.", "In reality an actinide's 5f bands are much changed by spin–orbit coupling and by correlation, which are left out, so the figures for any edge that is made of them are only a rough guide.", "The remaining notes are on the crystal's structure and ground state.", "Few compounds of Pa have been made, so a missing competing phase is likelier than usual.", "A partly filled 5f shell has several states in r²SCAN, and a calculation can end in one that is up to 0.1 eV per atom above the lowest, with another gap and another ranking of the magnetic orders. An order of the 5f electrons can distort a crystal far more here than it really does: in our tests it strained a cubic one by 3.5%.", "r²SCAN puts the filled 5f levels of protactinium too high and the empty ones too low, so the real gap may be much wider than r²SCAN's, as it was by 1.5 to 2 eV in our tests of three dioxides.", "r²SCAN+rVV10 can choose the wrong magnetic order, or give one to a crystal that really has none."], "caution": "Some of these results are doubtful; see the notes after them.", "values": {"electron_mass_mₑ": 3.6, "electron_masses_by_direction_mₑ": {"along b": 1.3, "along a": 14, "normal to the ab plane": "over 50"}, "electron_mass_within_layers_mₑ": 2.4, "electron_density_of_states_mass_mₑ": 6.4, "effective_density_of_conduction_states_at_300_K_per_cm3": 4.1e+20, "distance_to_the_next_conduction_band_of_its_spin_eV": 0.02, "hole_mass_mₑ": 13, "hole_masses_by_direction_mₑ": {"along a": 7.4, "along b": 12, "normal to the ab plane": "over 50"}, "hole_mass_within_layers_mₑ": 9.0, "hole_density_of_states_mass_mₑ": 13, "effective_density_of_valence_states_at_300_K_per_cm3": 1.1e+21, "distance_to_the_next_valence_band_of_its_spin_eV": 0.0}, "structure": {"cell": {"a": 6.799, "b": 3.928, "c": 10.237, "beta": 103.32}, "sites": [["Pa", "2m", 0.1194, 0, 0.3638], ["Pa", "2n", 0.3713, 0.5, 0.636], ["O", "2m", 0.2027, 0, 0.6076], ["O", "2n", 0.3071, 0.5, 0.3995], ["Br", "2m", 0.385, 0, 0.1578], ["Br", "2n", 0.1119, 0.5, 0.8462]], "relaxed_in": "r²SCAN+rVV10", "starting_structure": "a calculated one from the Alexandria database"}, "ground_state": {"method": "r²SCAN+rVV10", "program": "dft", "energy_above_hull_meV_per_atom": 11, "magnetic_order": "antiferromagnetic"}, "notes_on_the_results": {"notes": ["Electrons: 1.32 mₑ along b, 14.0 along a and over 260 normal to the ab plane, with a harmonic mean of 3.61. Within the layers the mass runs from 1.32 mₑ along b to 14.0 along a, with a harmonic mean of 2.42. Their density-of-states mass, with all bands and valleys, is 6.42 mₑ. At the edge's own wavevector, the next band of its spin lies 0.13 eV higher. Among the states within 0.1 eV of the edge, that vertical distance falls to about 0.02 eV.", "Holes: 7.38 mₑ along a, 11.5 along b and 180 normal to the ab plane, with a harmonic mean of 13.2. Within the layers the mass runs from 7.38 mₑ along a to 11.5 along b, with a harmonic mean of 8.99. Their density-of-states mass, with all bands and valleys, is 12.7 mₑ. At the edge's own wavevector, the next band of its spin lies 0.14 eV lower. Among the states within 0.1 eV of the edge, that vertical distance falls to zero.", "HSE06 puts a band edge in another valley, so the masses may differ from these.", "The gap of these bands, 0.27 eV, is well under HSE06's, 1.06, so their edges may be other states than the real ones, or have other shapes.", "The magnetic cell is twice as large as the crystal's primitive cell. That folds the bands, so the next band can be the same one, brought from another wavevector.", "The remaining notes are on the crystal's structure and ground state.", "The crystal's relaxation moved far from the starting structure.", "The crystal's relaxation began in space group C2/m with 6 atoms in the primitive cell, and didn't keep that symmetry.", "Learned potentials relaxed some other structures of this formula and put them higher, and DFT didn't calculate them, so one may still be lower.", "The ground state's moments on protactinium are the spins alone, without the orbital moments that spin–orbit coupling brings. The real moments on protactinium, and their order, may be quite different, or they may vanish.", "Against the structure on which the magnetic orders were first compared, the lowest one's relaxation shifts atoms by up to 0.06 Å.", "The starting and relaxed structures are both distorted forms of one more symmetric crystal, but about different axes of it. The given structure, and any values by direction, are those of one domain of that distortion. A mixture of domains, or warmth, could average the distortion out."], "on_the_method": {"known_error": "We have no test on magnets or on bands as narrow as its electrons' and holes', whose masses depend strongly on the functional, and whose real carriers often hop as small polarons."}}, "run_times": {"this_property": ["r²SCAN+rVV10 single point with band energies, 6 runs (24 atoms, 90 k-points, spin-polarised): from 42 s (bands at 1 k-point) to 2.6 min (bands at 160 k-points) on 16 vCPUs, summing to 12 min.", "BoltzTraP2, band interpolation and Boltzmann transport (24 atoms, 22 bands, 480 irreducible k-points): 12 s on 4 vCPUs (AMD EPYC).", "Together these used 3.3 vCPU-hours."]}}